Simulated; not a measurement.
{"formula": "Ba3Pd7Ga2", "space_group": "R-3m", "property": "electric field gradients and quadrupole couplings", "method": {"name": "r²SCAN", "program": "our DFT code", "known_error": "In our tests on 74 crystals, 83 quadrupole couplings of various elements lay typically 10% from the measured ones, and within 25% four times in five, though small ones can be far off."}, "notes": ["The gradients are for atoms at rest. Vzz is the tensor's principal value of largest size. A coupling is the size of eQVzz/h, for the isotope's tabulated quadrupole moment Q (Stone, IAEA, INDC(NDS)-0833, 2021). A site's number counts its element's sites in the structure's order."], "caution": "Some of these results are doubtful; see the notes after them.", "values": {"sites": {"Ba1": {"Vzz_1e21_V_per_m2": 16.5, "asymmetry": 0.0, "isotope": "137Ba", "quadrupole_coupling_size_MHz": 94.3, "highest_NQR_line_MHz": 47.2}, "Ba2": {"Vzz_1e21_V_per_m2": -0.23, "asymmetry": 0.0, "isotope": "137Ba", "quadrupole_coupling_size_MHz": 1.31, "highest_NQR_line_MHz": 0.657}, "Pd1": {"Vzz_1e21_V_per_m2": -10.9, "asymmetry": 0.0, "isotope": "105Pd", "quadrupole_coupling_size_MHz": 174, "highest_NQR_line_MHz": 52.3}, "Pd2": {"Vzz_1e21_V_per_m2": -10.4, "asymmetry": 0.38, "isotope": "105Pd", "quadrupole_coupling_size_MHz": 165, "highest_NQR_line_MHz": 48.3}, "Ga": {"Vzz_1e21_V_per_m2": -7.95, "asymmetry": 0.0, "Vzz_axis": "along c", "isotope": "69Ga", "quadrupole_coupling_size_MHz": 32.9, "highest_NQR_line_MHz": 16.4}}}, "structure": {"cell": {"a": 5.773, "c": 25.763}, "sites": [["Ba", "3a", 0, 0, 0], ["Ba", "6c", 0, 0, 0.1408], ["Pd", "3b", 0, 0, 0.5], ["Pd", "18h", 0.1638, 0.8362, 0.4079], ["Ga", "6c", 0, 0, 0.3312]], "relaxed_in": "r²SCAN", "starting_structure": "a guess, made by putting other elements into a structure that a learned potential had relaxed, and scaling its cell"}, "ground_state": {"method": "r²SCAN", "program": "our DFT code", "energy_above_hull_meV_per_atom": 16, "magnetic_order": "none"}, "notes_on_the_results": {"notes": ["By Löwdin's projections, Ga's p orbital along the axis of Vzz holds 0.86 electrons, and the two across it 0.65 each on average. These counts move charge from anions to cations, so they compare only between sites with like neighbours, and to about 0.03 electron. In our tests such counts followed large changes of a gradient, but not always those of about 10%.", "The gradient at Pd1 and Pd2 is what is left of large parts that cancel. In our repeats of gradients over 0.3 × 10²¹ V/m² that passed our other checks, our DFT code's and VASP's sizes differed by over a quarter at 3 of 36 sites of Pd and 12 of 55 of Pt.", "At Ba1, Ba2, Pd1 and Pd2, a coarser mesh of k-points may change the gradient by up to a quarter, or by 0.04 × 10²¹ V/m² where it is small."]}, "run_times": {"this_property": ["Our DFT code, r²SCAN single point with electric field gradients (12 atoms, 864 k-points): 18 s on 16 vCPUs (Intel Xeon).", "Our DFT code, r²SCAN single point with electric field gradients (12 atoms, 392 k-points): 34 s on 4 vCPUs (Intel Xeon).", "Our DFT code, r²SCAN single point (12 atoms, 392 k-points): 45 s on 4 vCPUs (Intel Xeon).", "Together these used 10 vCPU-minutes."]}}